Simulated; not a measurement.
{"material": "amorphous Ge₄₃Si₂₄Se₃₃", "family": "infrared chalcogenide glasses", "design": {"base": "Ge", "second": "Se", "second_percent": 33, "third": "Si", "third_percent": 24, "fourth": null, "fourth_percent": 0}, "nominal_atomic_percent": {"Ge": 43.0, "Se": 33.0, "Si": 24.0}, "method": "One cell of this glass, which learned potentials quenched from the melt and DFT then relaxed. One cell's values scatter about the glass's. The melts were cooled under a load, which was chosen to bring six trial glasses near their measured densities. So fast a quench leaves more disorder than a real glass has, and the composition may really crystallise or unmix. VASP then calculated the cells in r²SCAN+rVV10 at one k-point, without spin. A cell counts as relaxed if no force is over 0.15 eV/Å. A learned potential proposes how the ions follow a strain or a field, and directions in which it slides are pinned. That can leave one cell's modulus a fifth too high. The moduli are Voigt's averages, an upper bound. Neighbours are counted within 0.4 Å of the sum of their covalent radii but not across four-membered rings, and their means are over the atoms. The mean bond length averages each kind of bond's median. The formation energy is from the elements' crystals and molecules, whose runs had their own cutoff and k-meshes, with no correction. The electrons' responses are plain r²SCAN's. The spectrum is of independent electrons on a finer mesh, with the empty bands raised by HSE06's shift. Tauc's line is fitted where α is 100,000 to 400,000 per cm. The index is at 1550 nm, from that spectrum alone. The index leaves out the defects' absorption, below the Tauc gap or under 0.25 eV in r²SCAN. A nearly gapless cell's index can be a fifth from the others'.", "check_against_measurements": {"summary": "Against measurements on chalcogenide films and glasses, this method's mean error, and its root-mean-square error in a change, were: density 3% low and 4% (32 cases, and 1 with no value); Young's modulus 14% low and 20% (32 cases); index 7% high and 11% (18 cases); dielectric constant κ 4% high and 24% (8 cases, and 2 with no value); Tauc gap 22% low and 29% (27 cases). Over amorphous materials of all sorts, they were 1% high and 2% for 50 bond lengths, and 1% high and 13% for 53 coordination numbers. Between like materials the Tauc gap did no better than predicting no change. There were too few cases to judge dielectric constant κ. No formation energy or thermal conductivity was compared.", "properties": {"density": {"bar": "met", "least_change_taken_as_resolved": "10%"}, "Young's modulus": {"bar": "missed, with an error in a change of 20%, against a bar of 13% and 44% for predicting no change", "least_change_taken_as_resolved": "22%"}, "refractive index": {"bar": "missed, with an error in a change of 11%, against a bar of 3.5% and 22% for predicting no change", "least_change_taken_as_resolved": "13%"}, "mean bond length": {"bar": "missed, with an error in a change of 2.7% among films, against a bar of 2% and 22% for predicting no change", "least_change_taken_as_resolved": "4%"}, "mean coordination number": {"bar": "missed, with an error in a change of 13% (15% among films), against a bar of 10% and 69% for predicting no change", "least_change_taken_as_resolved": "17%"}}, "failed": {"Tauc gap, between like materials": "an error in a change of 29%, against a bar of 9% and 24% for predicting no change"}}, "atoms_in_the_cell": {"Ge": 43, "Se": 33, "Si": 24}, "density_g_per_cm3": 4.349, "youngs_modulus_gpa": 60.717, "mean_coordination": 3.34, "mean_bond_length_angstrom": 2.419, "formation_energy_ev_per_atom": -0.034, "bulk_modulus_gpa": 36.879, "shear_modulus_gpa": 24.77, "failures": [], "structure_from_the_learned_potential": {"cubic_cell_side_angstrom": 13.566, "positions_angstrom": {"Ge": [[5.059, 7.148, 8.695], [1.106, 3.782, 8.706], [11.566, 5.886, 4.087], [6.066, 3.021, 5.874], [10.062, 6.142, 10.702], [10.793, 9.615, 4.919], [9.717, 11.261, 10.42], [9.674, 2.141, 2.856], [7.456, 9.946, 1.731], [10.943, 4.952, 1.817], [1.057, 8.001, 5.332], [8.122, 6.625, 3.685], [9.985, 9.173, 7.277], [11.102, 11.101, 8.378], [5.89, 6.903, 4.642], [12.353, 3.003, 0.792], [7.377, 1.613, 1.912], [2.376, 7.326, 9.297], [11.34, 13.177, 6.907], [9.65, 1.621, 7.283], [11.635, 6.767, 0.185], [12.357, 12.455, 13.062], [10.529, 13.416, 2.839], [8.57, 0.183, 13.427], [9.716, 2.911, 5.111], [11.502, 12.071, 4.649], [3.279, 5.983, 1.683], [0.865, 13.032, 2.173], [7.249, 11.874, 10.437], [5.194, 10.651, 7.211], [7.499, 1.592, 4.44], [12.354, 0.544, 1.307], [7.529, 3.625, 7.902], [12.402, 8.88, 1.48], [10.985, 10.691, 0.5], [6.52, 3.951, 2.116], [6.152, 12.996, 7.142], [9.097, 11.925, 1.524], [12.6, 6.322, 8.034], [0.433, 5.786, 10.114], [1.103, 11.567, 0.141], [5.41, 10.41, 9.695], [12.534, 8.179, 3.922]], "Se": [[9.272, 8.702, 3.134], [2.017, 2.51, 12.401], [13.471, 0.808, 6.664], [7.23, 0.292, 9.124], [5.436, 5.958, 12.424], [5.85, 10.598, 3.497], [2.849, 9.462, 4.695], [2.683, 8.385, 11.461], [0.814, 13.371, 10.161], [4.341, 8.088, 1.383], [11.049, 3.251, 8.556], [7.874, 13.004, 5.434], [9.453, 7.679, 12.57], [8.319, 5.537, 1.523], [11.92, 3.2, 11.987], [8.656, 4.173, 11.222], [1.177, 5.909, 0.5], [3.58, 13.474, 4.708], [7.562, 9.483, 6.746], [2.338, 11.597, 7.422], [1.07, 9.29, 0.815], [6.73, 12.3, 12.687], [3.291, 11.85, 12.772], [5.759, 2.168, 11.693], [13.468, 2.573, 3.783], [12.594, 8.82, 11.071], [5.469, 4.68, 9.088], [3.227, 1.634, 8.158], [6.378, 8.316, 10.317], [0.202, 11.59, 3.977], [4.5, 0.834, 1.234], [2.648, 5.101, 7.29], [10.737, 13.213, 11.376]], "Si": [[10.602, 9.621, 11.959], [1.529, 0.104, 8.034], [0.567, 8.181, 7.741], [10.242, 6.938, 8.378], [3.082, 4.832, 3.744], [13.166, 4.44, 5.067], [1.596, 5.648, 5.335], [4.624, 1.163, 6.355], [9.493, 5.321, 5.148], [1.47, 11.248, 9.554], [1.12, 3.609, 0.654], [4.818, 4.578, 0.556], [8.542, 5.804, 7.221], [6.386, 4.338, 11.183], [4.123, 2.545, 13.265], [12.757, 4.006, 7.291], [5.365, 4.594, 4.211], [12.203, 5.468, 11.713], [2.776, 0.883, 2.782], [1.93, 3.029, 2.788], [4.663, 8.672, 3.553], [6.735, 7.318, 6.855], [13.139, 9.916, 9.07], [3.25, 10.492, 10.923]]}}, "structure_relaxed_by_dft": {"cubic_cell_side_angstrom": 13.471, "positions_angstrom": {"Ge": [[4.931, 7.084, 8.596], [1.136, 3.484, 8.871], [11.5, 5.86, 4.15], [6.076, 3.0, 5.84], [9.919, 6.179, 10.654], [10.705, 9.564, 4.871], [9.627, 11.157, 10.331], [9.617, 2.15, 2.816], [7.407, 9.933, 1.565], [10.911, 4.921, 1.875], [1.079, 7.982, 5.271], [8.091, 6.648, 3.644], [9.891, 9.125, 7.203], [11.025, 11.018, 8.345], [5.841, 6.886, 4.576], [12.219, 3.007, 0.787], [7.313, 1.562, 1.835], [2.26, 7.234, 9.138], [11.302, 13.089, 6.915], [9.59, 1.605, 7.231], [11.525, 6.735, 0.226], [12.295, 12.411, 12.921], [10.43, 13.294, 2.897], [8.61, 0.289, 13.205], [9.714, 2.903, 5.074], [11.462, 11.997, 4.676], [3.232, 5.947, 1.68], [0.83, 13.01, 2.148], [7.193, 11.743, 10.335], [5.118, 10.517, 7.079], [7.474, 1.547, 4.342], [12.198, 0.553, 1.307], [7.467, 3.533, 7.929], [12.344, 8.842, 1.471], [10.944, 10.66, 0.508], [6.491, 3.895, 2.091], [6.164, 12.82, 6.984], [9.025, 11.923, 1.445], [12.404, 6.403, 7.946], [0.349, 5.645, 9.935], [1.156, 11.528, 0.129], [5.357, 10.308, 9.569], [12.458, 8.145, 3.893]], "Se": [[9.23, 8.714, 3.027], [1.919, 2.359, 12.425], [13.41, 0.843, 6.729], [7.207, 0.226, 8.994], [5.33, 5.932, 12.349], [5.784, 10.603, 3.306], [2.845, 9.471, 4.62], [2.639, 8.223, 11.359], [0.94, 13.303, 10.153], [4.299, 8.028, 1.311], [10.861, 3.31, 8.526], [7.949, 12.862, 5.33], [9.325, 7.69, 12.559], [8.294, 5.496, 1.498], [11.778, 3.194, 11.906], [8.563, 4.171, 11.139], [1.172, 5.878, 0.415], [3.522, 13.332, 4.657], [7.511, 9.423, 6.583], [2.308, 11.475, 7.361], [1.121, 9.242, 0.797], [6.743, 12.209, 12.593], [3.38, 11.721, 12.684], [5.696, 2.138, 11.592], [13.387, 2.537, 3.877], [12.512, 8.734, 11.024], [5.333, 4.616, 9.012], [3.422, 1.537, 8.111], [6.337, 8.192, 10.203], [0.236, 11.507, 3.936], [4.507, 0.74, 1.228], [2.603, 4.952, 7.35], [10.607, 13.158, 11.279]], "Si": [[10.531, 9.573, 11.882], [1.637, 0.118, 8.01], [0.492, 8.205, 7.631], [10.081, 6.947, 8.319], [3.053, 4.825, 3.771], [13.08, 4.401, 5.176], [1.598, 5.622, 5.405], [4.677, 1.095, 6.24], [9.394, 5.305, 5.152], [1.499, 11.159, 9.531], [1.073, 3.598, 0.712], [4.767, 4.515, 0.554], [8.413, 5.735, 7.221], [6.285, 4.329, 11.092], [4.069, 2.47, 13.191], [12.714, 4.051, 7.437], [5.348, 4.564, 4.176], [12.077, 5.487, 11.61], [2.79, 0.901, 2.758], [1.899, 3.028, 2.836], [4.632, 8.655, 3.464], [6.643, 7.268, 6.809], [13.051, 9.892, 9.056], [3.248, 10.338, 10.863]]}}, "run_times": ["melt and quench on a learned NEP in LAMMPS, and an anneal on PET-MAD-S 1.6, 6 runs (100 atoms): 957 to 1,515 s each on 4 vCPUs (AMD EPYC, Intel Xeon).", "r²SCAN+rVV10 relaxation in VASP, 6 runs (100 atoms): 269 to 676 s each on 16 vCPUs (AMD EPYC, Intel Xeon).", "r²SCAN response to a field in VASP, with no result, 2 runs: 52 to 62 s each on 16 vCPUs (AMD EPYC, Intel Xeon).", "r²SCAN+rVV10 elastic constants in VASP, 6 runs (100 atoms): 584 to 1,137 s each on 16 vCPUs (AMD EPYC, Intel Xeon).", "HSE06 levels in VASP, 4 runs (100 atoms): 108 to 140 s each on 16 vCPUs (AMD EPYC, Intel Xeon).", "r²SCAN optical spectrum in VASP, 4 runs (100 atoms): 312 to 1,011 s each on 16 vCPUs (AMD EPYC, Intel Xeon).", "r²SCAN response to a field in VASP, 2 runs (100 atoms): 1,158 to 2,162 s each on 16 vCPUs (AMD EPYC, Intel Xeon).", "r²SCAN+rVV10 force constants in VASP, 2 runs (100 atoms): 335 to 452 s each on 16 vCPUs (Intel Xeon)."]}